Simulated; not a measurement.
{"title": "Selective deposition: Ru(acac)₃ [tris(acetylacetonato)ruthenium] on a layer of the inhibitor AcOH [acetic acid] on bare Cu(111)", "layer": {"each_molecule_binds_by": "AcOH → C₂H₃O₂* + ½ H₂", "molecules_in_the_full_cell": 10, "molecules_per_nm2": 6.7, "note": "The layer is taken as given here, whether or not it would form and last at a process's temperature."}, "notation": "A star marks what is bound to the surface, and an inhibitor's group is written as its formula in square brackets.", "series": [{"series": "Selective deposition: Ru(acac)₃ [tris(acetylacetonato)ruthenium] on a layer of AcOH [acetic acid] on each surface", "what_changes": "the surface"}, {"series": "Selective deposition: each precursor on a layer of AcOH [acetic acid] on bare Cu(111)", "what_changes": "the precursor"}, {"series": "Selective deposition: Ru(acac)₃ [tris(acetylacetonato)ruthenium] on a layer of each inhibitor on bare Cu(111)", "what_changes": "the inhibitor"}], "method": {"slab": "The slab was cut from the bulk crystal, with 4 atomic layers. The lowest 2 are held at the bulk's places. Its pattern was then repeated in a wider cell. Learned potentials proposed the layer's packing. For this record DFT relaxed all but the 54 held atoms of the slab's 178 (Cu₁₀₈C₂₀H₃₀O₂₀), in a periodic cell of 13.08 by 13.08 Å at 120° (1.48 nm²) that is 30 Å high. Those atoms and that height are the full layer's.", "dft": "Plane-wave PAW DFT, with a cutoff of 540 eV (around which the plane waves fade out), a 2×2 mesh of k-points shifted from Γ by 0.5 and 0.5 of a step, Gaussian smearing of 0.2 eV and a dipole correction. Each gas is one molecule in a box, at the same cutoff. Structures were converged on r²SCAN+rVV10's own forces, to 0.05 eV/Å, or at worst 0.1, unless a doubt says otherwise, by our optimiser, in which a learned potential only chooses the next point. Each energy is then a single point with a search for lower electronic states, magnetic ones included. The values in optB88-vdW and rev-vdW-DF2 are such single points on r²SCAN+rVV10's structures, and not those methods' own minima or saddles.", "search": "The structures were proposed by the potential PET-MAD (PET-MAD-S 1.6, learned from r²SCAN without spin), with D3(BJ) added. For binding, the whole precursor was dropped on the layer from up to 24 starts, and the lowest were briefly annealed with the layer. A reaction's own start counts as bound too, unless the potential's way in to it has a hump that would hinder it. A lower start behind such a hump is noted, or listed as a reaction if it binds by over 1.8 eV. Each search's energies count from the lowest, in DFT, of a few forms of the layer alone, among them any lower one that it had itself made. These reactions were searched, unless a note says otherwise: the sort that is fastest on the clean face and up to two others, at the roomiest places that the layer leaves, and the likeliest of a few sorts of attack on the inhibitor. For each, the precursor was lowered into the layer from up to 24 starts, held with its bonds half made, and annealed. The lowest structures were climbed to saddles, or scanned along those bonds. Where the top was low, the precursor was also drawn back out by stages, to look for a higher point on its way in. DFT then converged the best path's top and its products, but didn't follow the path between them. A saddle has a negative curvature in DFT along the reacting bonds, and may have soft unstable motions besides. Where none was reached, the top is a structure that springs held, without the springs' energy, which can lie above or below the true saddle. Where the way in has a top too, the values are for the one whose free energy at 500 K is estimated to be higher, and each rate takes whichever is higher by its own method and temperature. A second learned potential also annealed some of the best structures, and its structure is used where DFT found that clearly lower. A lower pose or path, or another reaction altogether, may exist.", "states": "All of these are r²SCAN+rVV10's, unless a key names another method. An atom's number is its place in the cell, and a bonded neighbour is any atom within about 1.3 times the sum of the covalent radii, which at a saddle can be a mere contact. Energies count from the surface before the step, with any arriving gas far away. Atoms' moments are Hirshfeld's. The dipole is the whole cell's, and is positive where its positive end is on top. The room above a site is the mean distance to the inhibitors' nearest heavy atom from points 1.5, 3 and 4.5 Å above it, each counted up to 6 Å. Positions are those of the precursor and the atoms that hold it, with the vacuum along +z.", "rates": "Rates are by transition-state theory, from each named method's energies on r²SCAN+rVV10's structures, with a value for each temperature. The spread is the range of the methods' logarithms. rev-vdW-DF2 and optB88-vdW are close kin, so their agreement shows little. Gases are ideal, with their translation, rigid rotation, symmetry number and spin. Estimated vibrations come from a rule of ours, which turns a gas's rigid motions into soft vibrations and is fitted to calculated ones, so their prefactors are only typical ones. On 919 calculated states, most of them outside that fit, it misses the free energy's thermal part by 12% on average (about 13-fold in a rate at 280 °C), and by far more with bulky ligands, so it's shifted to match a like calculated state where there is one. For a bulky precursor that is bonded or reacting on an insulator's layer, that shift instead comes from fits of ours to how tightly its structure is held, made on about 4,000 calculated states. With each face left out in turn, they miss those states' thermal part by 5% on average (about threefold in a rate at 250 °C). They're less sure in the most crowded states, and at a top that is no saddle. On a conductor's layer the same fits are used, and are less sure, since they were made on insulators. They're corrected there by half of their mean miss on the clean face, for that precursor or else for others. Every site is taken to cover 0.2 nm², to match the calculated one, to ignore its neighbours and to trap each molecule that strikes it while it's empty. Desorption follows from that by detailed balance. “At once” marks a constant over kT/h, about 10¹³ s⁻¹, where this theory fails and no spread is given. A reaction's rate is how fast an unreacted site is converted for good, if that were its only reaction. A product can fall back until its by-product leaves, or until a further step uses it up, which is assumed to take a second. Only the time that a site spends unreacted is counted, so a rate can exceed that step's. An H atom that splits off an arriving molecule on a metal is assumed not to return. The rate includes the wait for a molecule, so it can't exceed the collisions, and methods that all reach that limit may still differ on the barrier. Tunnelling, other conformers and a weakly bound molecule's free gliding are left out, so the spread isn't the whole error. These are single steps on an ideal face, and not rates of growth."}, "known_errors": ["This method's transition states missed our check against measurements: r²SCAN+rVV10 put 18 of 19, mostly of small molecules on silicon and metals, lower against the gas than experiments do, and was off by 0.38 eV on average (76% of their mean size, or 3.7 decades in a rate at 250 °C), and rev-vdW-DF2 by 0.30 eV (59%). A second check judged r²SCAN+rVV10's mean errors by pass marks that we fixed beforehand. Its measurements are mostly of small molecules, and its desorptions mostly of weakly bound ones, near 200 K. The 55 free-energy barriers to desorption from metals were 22% off, mostly too high, which passes, but is no better than guessing one value for all (rev-vdW-DF2 was 30% off, mostly too low, and misses). Without Au and Ag r²SCAN+rVV10's error is 32%, which would miss. The 31 on bare oxides and graphite were 18% off, which passes (rev-vdW-DF2 was 29% off, and misses). The 20 prefactors of desorption were 1.5 decades off, mostly too high, which only just passes, but is no better than guessing one value for all. The 16 free-energy barriers to a first reaction on metals were 26% off, mostly too low, which misses (rev-vdW-DF2 was 26% off, mostly too low, and misses). The 14 free-energy barriers to a layer's decomposition on metals were 51% off, mostly too high, which misses, and is no better than guessing one value for all (rev-vdW-DF2 was 50% off, and misses). The worst was four times too high, in a perfect layer that left its fragments no free site, and 3 more layers gave no value. The 10 chances that a precursor reacts at a collision were 4.2 decades off, too high in 8, which misses, and is no better than guessing one value for all (rev-vdW-DF2 was 4.0 decades off, too high in 8, and misses). About half of those references are our estimates from the dose that saturates a face, whereas the calculation is for its best site. The 12 chances that H₂ or CH₄ reacts at a collision with a metal were 1.6 decades off, too high in 12, which passes (rev-vdW-DF2 was 1.0 decades off, too high in 10, and passes). The 43 full layers' densities were 27% off, which misses. On metals the outcome was right for 42 of 43 molecules that react on heating, and 18 of 27 that leave whole, which misses. Another 5 of its slowest cases hadn't ended. No rate was checked for a precursor of Mo, Ru or Hf, on a native oxide, or for any precursor on a layer.", "The layer is one packing in a small periodic cell, on an ideal slab, and a missing molecule repeats in every cell. A real layer has a range of gaps, and boundaries and dirt, and can spread aside to make room. A co-reactant can also change it, as by hydrolysing a silane's remaining ligands. So these numbers don't say whether a real film grows. No barrier in a layer has been checked against a measurement.", "Forty cases on layers were searched again, from another seed and with twice the effort. In r²SCAN+rVV10, 76 bound states moved by 0.06 eV on average (5% of the binding), and three were lower by 0.2 to 0.9 eV. 126 reactions' tops moved by 0.15 eV (13% of their mean distance from the gas's level): 12 were lower by 0.2 to 1.3 eV, and 14 higher by 0.2 to 1.0. So the fastest rate at 250 °C moved over a hundredfold on 17 of 75 faces. Both searches share their potentials and their rules for sites, and can miss the same path.", "Outside the rates, energies are electronic ones, extrapolated to no smearing, with no zero-point, thermal or entropy terms and no spin–orbit coupling. They hold for this slab and coverage, and the slab's size wasn't varied for this case.", "These are calculated steps on ideal slabs, and no forecast of whether or where a film grows, even where the methods agree. A rule that we built on such steps called 22 of 50 published cases of selective deposition rightly (44%), where always saying “no selectivity” gets 25."], "on_the_full_layer": {"the_layer_alone": {"room_above_the_roomiest_site_Å": 1.8, "work_function_eV": 3.41, "dipole_e_Å": 1.24}, "binding": {"value": {"quantity": "adsorption energy of the whole precursor, which is negative where it binds", "eV": {"r²SCAN+rVV10": -0.67, "optB88-vdW": -0.84, "rev-vdW-DF2": -0.47}, "agreement": "The slab's 3 methods with dispersion agree on the sign, and span 0.37 eV, or 55% of r²SCAN+rVV10's value."}, "held_by": "no bond or hydrogen bond, going by distances", "shortest_distances_Å": {"its O to an inhibitor's H": 2.32}, "height_of_its_Ru_above_the_undisturbed_layer's_highest_heavy_atom_Å": 3.8, "bader_charge_of_the_bound_molecule_e": -0.04}, "reactions": [{"sort": "scission of its Ru–acac bond", "equation": "Ru(acac)₃ → Ru(acac)₂* + acac*", "outcome": "Its products didn't keep their bonds as DFT relaxed them."}, {"sort": "scission of one of its C–H bonds", "equation": "Ru(acac)₃ → C₁₅H₂₀O₆Ru* + H*, by C–H scission"}, {"sort": "an attack at the O that anchors the inhibitor, with a ligand going to the face's Cu", "equation": "[C₂H₃O₂]* + Ru(acac)₃ → acac* + [C₂H₃O₂]Ru(acac)₂*", "outcome": "Its products didn't keep their bonds as DFT relaxed them."}], "rates": {"celsius": [150, 250, 350], "gas_pressure_Pa": 10, "log10_collisions_with_a_site_per_second": [4.1, 4.1, 4.0], "the_whole_molecule": {"vibrations": "estimated", "entropy_of_adsorption_J_per_mol_K_at_250_C_and_1_bar": -225, "desorption": {"log10_rate_constant_per_second": {"r²SCAN+rVV10": ["at once", "at once", "at once"], "rev-vdW-DF2": ["at once", "at once", "at once"], "optB88-vdW": [10.9, 12.6, "at once"]}}, "log10_share_of_sites_taken_if_it_did_not_react": {"r²SCAN+rVV10": [-8.9, -10.2, -11.1], "rev-vdW-DF2": [-11.2, -12.1, -12.7], "optB88-vdW": [-6.8, -8.6, -9.7], "spread": [4.4, 3.5, 3.0]}}, "reactions": [{"equation": "Ru(acac)₃ → C₁₅H₂₀O₆Ru* + H*, by C–H scission"}]}}, "on_the_layer_with_one_molecule_missing": {"the_layer_alone": {"room_above_the_roomiest_site_Å": 2.8, "work_function_eV": 3.36, "dipole_e_Å": 1.28}, "binding": {"value": {"quantity": "adsorption energy of the whole precursor, which is negative where it binds", "eV": {"r²SCAN+rVV10": -1.08, "optB88-vdW": -1.29, "rev-vdW-DF2": -0.87}, "agreement": "The slab's 3 methods with dispersion agree on the sign, and span 0.42 eV, or 39% of r²SCAN+rVV10's value."}, "held_by": "no bond or hydrogen bond, going by distances", "shortest_distances_Å": {"its H to an inhibitor's O": 2.22}, "height_of_its_Ru_above_the_undisturbed_layer's_highest_heavy_atom_Å": 3.1, "bader_charge_of_the_bound_molecule_e": -0.04}, "reactions": [{"sort": "scission of its Ru–acac bond", "equation": "Ru(acac)₃ → Ru(acac)₂* + acac*"}, {"sort": "scission of one of its C–H bonds", "equation": "Ru(acac)₃ → C₁₅H₂₀O₆Ru* + H*, by C–H scission", "outcome": "DFT converged a saddle, which in the learned potential leads from the whole precursor to the products. On the way in between the inhibitors, the potential found no hump that lay above both its own top of the reaction and a level 1.1 eV under the gas.", "doubts": ["Some of these results are doubtful; see the notes after them."], "values": [{"quantity": "energy of the saddle, from the layer and the gas apart", "eV": {"r²SCAN+rVV10": 0.58, "optB88-vdW": 0.52, "rev-vdW-DF2": 0.91}, "agreement": "The slab's 3 methods with dispersion agree on the sign, and span 0.39 eV, or 67% of r²SCAN+rVV10's value."}, {"quantity": "barrier, from the bound precursor to the saddle", "eV": {"r²SCAN+rVV10": 1.66, "optB88-vdW": 1.81, "rev-vdW-DF2": 1.77}, "agreement": "The slab's 3 methods with dispersion span 0.15 eV, or 9% of r²SCAN+rVV10's value."}, {"quantity": "that top less the same reaction's on the clean face, each from its own reactants apart, in its own cell and at its own best site, which needn't be the same one", "eV": {"r²SCAN+rVV10": 1.02, "optB88-vdW": 0.35, "rev-vdW-DF2": 0.6}, "agreement": "The slab's 3 methods with dispersion agree on the sign, and span 0.67 eV, or 66% of r²SCAN+rVV10's value."}, {"quantity": "reaction energy with all the products on the surface, from the layer and the gas apart", "eV": {"r²SCAN+rVV10": 0.34, "optB88-vdW": 0.23, "rev-vdW-DF2": 0.61}, "agreement": "The slab's 3 methods with dispersion agree on the sign, and span 0.38 eV, or 112% of r²SCAN+rVV10's value."}], "states": [{"state": "the reaction's top", "energy_eV": 0.58, "lengths_Å": {"C173–H180": 1.93, "H180–Cu83": 1.76, "C173–Cu83": 3.07}, "height_of_its_Ru_above_the_undisturbed_layer's_highest_heavy_atom_Å": 2.6, "bonded_neighbours_Å": {"Cu83": "H180 1.76, 9 Cu at 2.44 to 2.54", "C173": "H182 1.08, H181 1.08, C174 1.41", "H180": "Cu83 1.76, Cu98 1.82, Cu103 1.84"}, "bader_charges_e": {"Cu83": 0.11, "C173": -0.08, "H180": -0.18}, "moments_muB": {"cell": 1.26, "Cu83": 0.0, "C173": 0.11, "H180": 0.0}, "work_function_eV": 3.48, "dipole_e_Å": 1.19}, {"state": "the products on the surface", "energy_eV": 0.34, "lengths_Å": {"C173–H180": 2.71, "H180–Cu83": 1.69, "C173–Cu83": 3.63}, "height_of_its_Ru_above_the_undisturbed_layer's_highest_heavy_atom_Å": 3.3, "bonded_neighbours_Å": {"Cu83": "H180 1.69, 9 Cu at 2.46 to 2.54", "C173": "H182 1.08, H181 1.08, C174 1.38", "H180": "Cu103 1.68, Cu83 1.69, Cu98 1.71"}, "bader_charges_e": {"Cu83": 0.12, "C173": -0.03, "H180": -0.28}, "moments_muB": {"cell": -1.84, "Cu83": 0.0, "C173": -0.39, "H180": 0.0}, "work_function_eV": 3.53, "dipole_e_Å": 1.15}], "positions_Å": {"the reaction's top": "Cu83 -1.48 2.48 12.16; Cu98 -3.60 1.23 12.21; Cu103 -1.49 0.04 12.12; Ru172 -2.83 0.41 18.81; C173 -1.40 1.47 15.06; C174 -2.11 1.60 16.27; O175 -2.62 0.53 16.83; C176 -2.22 2.90 16.86; C177 -2.75 3.20 18.09; C178 -2.93 4.62 18.55; O179 -3.18 2.34 18.96; H180 -2.14 1.29 13.29; H181 -0.83 2.32 14.73; H182 -1.01 0.49 14.82; H183 -1.92 3.72 16.22; H184 -3.99 4.81 18.73; H185 -2.42 4.76 19.50; H186 -2.56 5.34 17.82; C187 1.26 1.13 19.76; C188 -0.21 0.86 19.95; O189 -0.86 0.76 18.86; C190 -0.73 0.73 21.24; C191 -2.06 0.47 21.60; C192 -2.43 0.37 23.05; O193 -3.04 0.29 20.79; H194 1.78 1.26 20.71; H195 1.39 2.01 19.14; H196 1.71 0.29 19.22; H197 -0.03 0.85 22.06; H198 -1.58 0.51 23.71; H199 -3.19 1.12 23.28; H200 -2.88 -0.61 23.24; C201 -6.80 -1.06 19.38; C202 -5.31 -1.06 19.16; O203 -4.82 0.03 18.74; C204 -4.60 -2.24 19.43; C205 -3.24 -2.45 19.22; C206 -2.65 -3.81 19.41; O207 -2.39 -1.56 18.84; H208 -7.24 -0.14 19.00; H209 -7.27 -1.92 18.89; H210 -7.01 -1.15 20.45; H211 -5.18 -3.09 19.76; H212 -3.39 -4.54 19.73; H213 -1.84 -3.76 20.15; H214 -2.20 -4.15 18.47"}, "notes_on_the_results": {"doubts": ["Its product is a neutral RuC₁₅H₂₀O₆ with no bond to the face or the layer, which could desorb. That wasn't calculated, so its rate isn't that of anything's staying, and leaves out any escape before that product falls back."]}}, {"sort": "an attack at the O that anchors the inhibitor, with a ligand going to the face's Cu", "equation": "[C₂H₃O₂]* + Ru(acac)₃ → acac* + [C₂H₃O₂]Ru(acac)₂*", "outcome": "Its products didn't keep their bonds as DFT relaxed them."}], "rates": {"celsius": [150, 250, 350], "gas_pressure_Pa": 10, "log10_collisions_with_a_site_per_second": [4.1, 4.1, 4.0], "the_whole_molecule": {"vibrations": "estimated", "entropy_of_adsorption_J_per_mol_K_at_250_C_and_1_bar": -225, "desorption": {"log10_prefactor_per_second_at_250_C": 19.6, "arrhenius_activation_energy_eV_at_250_C": {"r²SCAN+rVV10": 0.97, "rev-vdW-DF2": 0.75, "optB88-vdW": 1.18}, "log10_rate_constant_per_second": {"r²SCAN+rVV10": [8.0, 10.2, 11.7], "rev-vdW-DF2": [10.6, 12.3, "at once"], "optB88-vdW": [5.5, 8.2, 10.0], "spread": [5.1, 4.1, null]}}, "log10_share_of_sites_taken_if_it_did_not_react": {"r²SCAN+rVV10": [-3.9, -6.2, -7.7], "rev-vdW-DF2": [-6.5, -8.3, -9.5], "optB88-vdW": [-1.4, -4.2, -6.0], "spread": [5.1, 4.1, 3.5]}}, "reactions": [{"equation": "Ru(acac)₃ → Ru(acac)₂* + acac*"}, {"equation": "Ru(acac)₃ → C₁₅H₂₀O₆Ru* + H*, by C–H scission", "note": "By r²SCAN+rVV10 at 150 °C its H could return within a second, so its rate holds only if that H is carried off.", "vibrations": "estimated", "over_its_transition_state_from_the_bound_molecule": {"log10_prefactor_per_second_at_250_C": 11.3, "arrhenius_activation_energy_eV_at_250_C": {"r²SCAN+rVV10": 1.48, "rev-vdW-DF2": 1.59, "optB88-vdW": 1.63}, "log10_rate_constant_per_second": {"r²SCAN+rVV10": [-6.4, -3.0, -0.7], "rev-vdW-DF2": [-7.7, -4.1, -1.6], "optB88-vdW": [-8.1, -4.4, -1.9], "spread": [1.7, 1.4, 1.2]}}, "log10_reverse_rate_constant_per_second": {"r²SCAN+rVV10": [8.7, 9.2, 9.5], "rev-vdW-DF2": [8.0, 8.6, 9.1], "optB88-vdW": [8.1, 8.7, 9.1], "spread": [0.7, 0.6, 0.4]}, "log10_chance_that_a_colliding_molecule_reacts_before_it_leaves": {"r²SCAN+rVV10": [-14.4, -13.2, -12.4], "rev-vdW-DF2": [-18.3, -16.4, -15.1], "optB88-vdW": [-13.6, -12.7, -11.9], "spread": [4.7, 3.7, 3.2]}, "log10_rate_per_site_per_second_if_it_were_the_only_reaction": {"r²SCAN+rVV10": [-10.3, -9.2, -8.4], "rev-vdW-DF2": [-14.2, -12.3, -11.1], "optB88-vdW": [-9.6, -8.6, -7.9], "spread": [4.6, 3.7, 3.2]}}]}}, "run_times": ["annealing of the layer with the learned potential PET-MAD and D3(BJ), 2 runs (171 to 178 atoms): 677 to 1,304 s each on 16 vCPUs (AMD EPYC).", "search for the precursor's poses on the layer with the learned potential PET-MAD and D3(BJ), 2 runs (214 to 221 atoms): 1,048 to 1,300 s each on 16 vCPUs (Intel Xeon).", "search for the precursor's reaction in the layer with the learned potential PET-MAD and D3(BJ), 6 runs (214 to 221 atoms): 2,703 to 6,675 s each on 16 vCPUs (AMD EPYC, Intel Xeon).", "r²SCAN+rVV10 relaxation of a molecule in the DFT code, with the learned potential PET-MAD choosing the steps (43 atoms): 376 s on 16 vCPUs (AMD EPYC).", "r²SCAN+rVV10 single point of a molecule in the DFT code, with a search for lower electronic states (43 atoms): 114 s on 16 vCPUs (AMD EPYC).", "r²SCAN+rVV10 relaxation, with the learned potential PET-MAD choosing the steps, 11 runs (214 to 221 atoms): 1,146 to 5,083 s each on 32 vCPUs (AMD EPYC, Intel Xeon).", "anneals by molecular dynamics, and relaxations with a learned potential, and not DFT, 6 runs (214 to 221 atoms): 65 to 253 s each on one shared H100.", "r²SCAN+rVV10 single point, with a search for lower electronic states, 7 runs (214 to 221 atoms): 1,191 to 3,374 s each on 32 vCPUs (AMD EPYC, Intel Xeon).", "r²SCAN+rVV10 relaxation, with the learned potential PET-MAD choosing the steps, 4 runs (171 to 178 atoms): 133 to 561 s each on 16 vCPUs (AMD EPYC, Intel Xeon).", "r²SCAN+rVV10 single point, with a search for lower electronic states, 2 runs (171 to 178 atoms): 1,613 to 2,023 s each on 16 vCPUs (AMD EPYC).", "r²SCAN+rVV10 search for a saddle in the DFT code, with the learned potential PET-MAD choosing the steps, 4 runs (214 to 221 atoms): 1,528 to 5,503 s each on 32 vCPUs (AMD EPYC, Intel Xeon).", "rev-vdW-DF2 single point, with a search for lower electronic states, 2 runs (171 to 178 atoms): 655 to 756 s each on 16 vCPUs (AMD EPYC).", "optB88-vdW single point, with a search for lower electronic states, 2 runs (171 to 178 atoms): 840 to 943 s each on 16 vCPUs (AMD EPYC).", "rev-vdW-DF2 single point of a molecule in the DFT code, with a search for lower electronic states (43 atoms): 78 s on 16 vCPUs (AMD EPYC).", "optB88-vdW single point of a molecule in the DFT code, with a search for lower electronic states (43 atoms): 86 s on 16 vCPUs (AMD EPYC).", "rev-vdW-DF2 single point, with a search for lower electronic states, 7 runs (214 to 221 atoms): 353 to 1,628 s each on 32 vCPUs (AMD EPYC, Intel Xeon).", "optB88-vdW single point, with a search for lower electronic states, 7 runs (214 to 221 atoms): 519 to 2,808 s each on 32 vCPUs (AMD EPYC, Intel Xeon).", "r²SCAN+rVV10 held relaxation, with the learned potential PET-MAD choosing the steps (214 atoms): 2,111 s on 32 vCPUs (Intel Xeon)."]}